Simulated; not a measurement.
{"formula": "Nb2CuZn", "space_group": "P4/mmm", "property": "optical response and colour of a metal", "method": {"name": "r²SCAN", "program": "dft", "known_error": "In our tests on 21 metals, its reflectance near 633 nm missed the measured one by 4 percentage points in the median, but by 19 to 28 in copper, TiN and AuAl₂, and in an earlier test by 38 in VN."}, "notes": ["The spectrum is that of independent particles, without local fields or spin–orbit coupling. The free electrons' damping isn't calculated, but taken as 0.1 eV. The transitions between bands are smeared by 0.1 eV, and their lifetimes, which would smooth peaks and dips, are left out.", "A reflectance is a flat surface's at normal incidence, and the colour is that of its mirror reflection in daylight. They and ε are means over polarisations. The film is free-standing and has that mean ε, and the sunlight is AM1.5G. The sphere is far smaller than the wavelength, and a value for a range is a mean over photon energy. The dip is the lowest clear local minimum from 390 to 750 nm, and its place is only rough.", "r²SCAN puts the filled d bands of Cu too high, so any transitions from them begin too low, in a true metal by some tenths of an eV.", "The lowest plasmon is taken as the first energy at which ε₁ rises through zero with an ε₂ under 2, or under 5 if that zero is sharp. The strongest peak of energy loss can lie far higher. Over 8 eV ε₁ often grazes zero, so the plasmon can be many eV wide, and another zero could have counted. Its energy hasn't been tested against measurement."], "structure": {"cell": {"a": 2.803, "c": 7.802}, "sites": [["Nb", "2g", 0, 0, 0.245], ["Cu", "1c", 0.5, 0.5, 0], ["Zn", "1d", 0.5, 0.5, 0.5]], "relaxed_in": "r²SCAN", "starting_structure": "a calculated one from the Alexandria database"}, "values": {"unscreened_plasma_energy_of_free_electrons_eV": 6.12, "least_unscreened_plasma_energy_over_polarisations_eV": 4.27, "polarisation_of_plasmon_and_onset": "across c", "lowest_plasmon_eV": 16.03, "interband_onset_eV": null, "reflectance_percent": {"450 nm": 55, "550 nm": 52, "633 nm": 50, "650 nm": 50}, "permittivity_at_633_nm": {"ε1": 2.8, "ε2": 19}, "dip_in_reflectance": {"wavelength_nm": 610, "reflectance_percent": 50}, "interband_ε2": {"0.5 eV": 55, "0.75 eV": 36, "1 eV": 28, "1.25 eV": 20, "1.5 eV": 17, "2 eV": 18, "3 eV": 21, "5 eV": 6.6}, "colour_CIELAB": {"L*": 77, "a*": -2, "b*": -3, "C*": 3}, "sunlight_absorbed_by_an_opaque_piece_percent": 38, "daylight_through_a_10_nm_film_percent": 21, "width_of_hyperbolic_range_eV": 0.0, "absorption_of_a_small_sphere_in_water_um2_per_um3": {"400 to 700 nm": 12, "700 to 1350 nm": 5.8}, "mean_interband_ε2_from_800_to_2500_nm": 29}, "ground_state": {"method": "r²SCAN", "program": "dft", "energy_above_hull_meV_per_atom": 84, "magnetic_order": "none"}, "notes_on_the_results": {"notes": ["The free electrons' plasma energy is 6.12 eV (6.9 across c and 4.3 along c). The plasmon is given for light polarised across c, where the crystal conducts best. That polarisation's ε₁ first rises through zero at 1.83 eV, but with an ε₂ of 18 that is too damped to count as a plasmon. The lowest zero that is sharp, or has little loss, is the plasmon at 16.03 eV.", "Up to 8 eV, the mean ε₂ of the transitions between bands has a local peak of 23 at 2.4 eV. For light polarised across c, the ε₂ of the transitions between bands is already over 1 at 0.3 eV, the lowest energy that is looked at, so no onset is given. A clear window, in which it stays under 1 just above the plasmon, is looked for only where the plasmon lies under 5 eV.", "At 633 nm, depending on the polarisation, it reflects 52% across c and 47% along c, a contrast of 5 points.", "The absorption of a small sphere of it in water has no strong, clear peak between 0.5 and 5 eV, but rises to 77 μm² per μm³ by 5 eV. The sphere's plasmon needs ε₁ near −3.5 and a small ε₂.", "From 6.35 eV to 7.14 eV, ε₁ is negative for one polarisation and positive for another, and that is the widest of several such stretches. But to count as hyperbolic it has to be larger in size than ε₂ in both, and no such range is 0.05 eV wide. Within that stretch it comes nearest at 6.68 eV, where ε is −1.5 + 8.1i across c and 1.6 + 5.5i along c."]}, "run_times": {"this_property": ["r²SCAN single point with independent-particle optics (4 atoms, 968 k-points, 484-point k-mesh for the optics, 60 bands, k·p interpolation between the k-points): 34 s on 4 vCPUs (AMD EPYC)."]}}